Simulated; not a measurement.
{"formula": "La12Sn5S28", "space_group": "P1", "property": "effective masses", "method": {"name": "r²SCAN+rVV10 without spin–orbit coupling or phonons, as the bare bands' conductivity masses, averaged over each edge's carriers at 300 K", "program": "The DFT code and BoltzTraP2 26.3.1"}, "notes": ["A carrier's mass is the harmonic mean over directions.", "The distance to the next band is the least at one k-point, among the states within 0.1 eV of the edge.", "A density-of-states mass gives the effective density of states at 300 K, and can lie under the conductivity mass where a band isn't parabolic.", "Spin–orbit coupling on its heavy atoms can change the masses markedly.", "The calculated cell is nearly 2 copies of a smaller one. That folds the bands, so the next band can be the same one, brought from another wavevector.", "The remaining notes are on the crystal's structure and ground state.", "The gap in r²SCAN+rVV10 is typically 20 to 30% too narrow, by our tests."], "caution": "Some of these results are doubtful; see the notes after them.", "values": {"electron_mass_mₑ": 9.2, "electron_masses_by_direction_mₑ": {"at 19° from c": 5.8, "at 17° from the normal to the bc plane": 8.4, "at 21° from [01−1]": 28}, "electron_density_of_states_mass_mₑ": 4.8, "effective_density_of_conduction_states_at_300_K_per_cm3": 2.6e+20, "distance_to_the_next_conduction_band_eV": 0.57, "hole_mass_mₑ": 5.0, "hole_masses_by_direction_mₑ": {"at 3° from [01−1]": 3.3, "at 4° from a": 5.5, "at 5° from [1−1−1]": 8.2}, "hole_density_of_states_mass_mₑ": 3.5, "effective_density_of_valence_states_at_300_K_per_cm3": 1.6e+20, "distance_to_the_next_valence_band_eV": 0.0}, "structure": {"cell": {"a": 10.284, "b": 11.934, "c": 11.944, "alpha": 61.2, "beta": 64.5, "gamma": 64.47}, "sites": [["La", "1a", 0, 0, 0], ["La", "1a", -0.0028, 0.4896, 0.534], ["La", "1a", 0.0794, 0.7216, 0.7184], ["La", "1a", 0.0927, 0.1871, 0.2324], ["La", "1a", 0.2083, 0.0644, 0.5941], ["La", "1a", 0.2322, 0.5702, 0.0724], ["La", "1a", 0.4959, 0.446, 0.484], ["La", "1a", 0.5151, 0.9589, 0.961], ["La", "1a", 0.6437, 0.8303, 0.3273], ["La", "1a", 0.647, 0.2986, 0.8358], ["La", "1a", 0.7197, 0.533, 0.0347], ["La", "1a", 0.731, 0.0215, 0.5525], ["Sn", "1a", 0.1959, 0.8336, 0.2814], ["Sn", "1a", 0.2015, 0.337, 0.7885], ["Sn", "1a", 0.5271, 0.759, 0.6979], ["Sn", "1a", 0.5332, 0.2557, 0.1983], ["Sn", "1a", 0.865, 0.4878, 0.3012], ["S", "1a", 0.0074, 0.4813, 0.0677], ["S", "1a", 0.0301, 0.9908, 0.5248], ["S", "1a", 0.1079, 0.327, 0.3697], ["S", "1a", 0.1316, 0.8191, 0.8628], ["S", "1a", 0.1959, 0.6435, 0.4787], ["S", "1a", 0.1975, 0.1416, 0.9793], ["S", "1a", 0.2851, 0.2994, 0.5831], ["S", "1a", 0.2955, 0.7967, 0.076], ["S", "1a", 0.3407, 0.4746, 0.7546], ["S", "1a", 0.3562, 0.9568, 0.2405], ["S", "1a", 0.3785, 0.2907, 0.0734], ["S", "1a", 0.385, 0.7939, 0.5626], ["S", "1a", 0.434, 0.9626, 0.7368], ["S", "1a", 0.436, 0.4617, 0.2371], ["S", "1a", 0.5239, 0.0708, 0.4003], ["S", "1a", 0.5385, 0.5562, 0.8833], ["S", "1a", 0.5907, 0.1773, 0.717], ["S", "1a", 0.6255, 0.6525, 0.2342], ["S", "1a", 0.7022, 0.0068, 0.0486], ["S", "1a", 0.7118, 0.496, 0.5376], ["S", "1a", 0.7599, 0.7924, 0.8346], ["S", "1a", 0.7697, 0.2979, 0.3399], ["S", "1a", 0.7729, 0.7641, 0.5417], ["S", "1a", 0.7751, 0.2675, 0.0423], ["S", "1a", 0.9511, 0.9887, 0.2701], ["S", "1a", 0.9597, 0.5002, 0.7846], ["S", "1a", 0.9627, 0.6748, 0.2574], ["S", "1a", 0.9648, 0.2072, 0.7484]], "relaxed_in": "r²SCAN+rVV10", "starting_structure": "a calculated one from the Materials Project"}, "ground_state": {"method": "r²SCAN+rVV10", "program": "dft", "energy_above_hull_meV_per_atom": 25, "magnetic_order": "none"}, "notes_on_the_results": {"on_the_method": {"known_error": "We have no test on bands as narrow as its electrons' and holes', whose masses depend strongly on the functional, and whose real carriers often hop as small polarons."}}, "run_times": {"this_property": ["r²SCAN+rVV10 single point with band energies, 6 runs (45 atoms, 12 k-points): from 72 s (bands at 26 k-points) to 11 min (bands at 320 k-points) on 16 vCPUs (AMD EPYC), summing to 36 min.", "BoltzTraP2, band interpolation and Boltzmann transport (45 atoms, 8 bands, 532 irreducible k-points): 14 s on 4 vCPUs (AMD EPYC).", "Together these used 9.6 vCPU-hours."]}}